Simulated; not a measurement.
{"formula": "RbNaMgTe2", "space_group": "I-4m2", "property": "band gap", "method": {"name": "HSE06, without phonons or spin–orbit coupling, but for the values that name the coupling", "program": "dft", "known_error": "In our tests on 150 semiconductors to which it gave 1 to 4 eV, HSE06 missed the measured gap by 0.3 eV on average, and was up to about 1 eV too narrow in ionic ones."}, "notes": ["HSE06's band edges were sought on its k-mesh, at points where the ground state's bands lie at or near their edges, and where its own levels pointed to a narrower gap. So a place that symmetry doesn't fix is usually taken from those bands, and is only rough.", "The change that spin–orbit coupling makes to the gap is from HSE06 made self-consistent with it.", "In our tests on 16 gaps under 4 eV, HSE06 with the coupling was 0.2 eV narrower than measured on average, and it can be 1 eV narrower in an ionic crystal.", "Coordinates of k are in the reciprocal axes of the conventional cell."], "structure": {"cell": {"a": 4.733, "c": 15.285}, "sites": [["Rb", "2a", 0, 0, 0], ["Na", "2c", 0, 0.5, 0.25], ["Mg", "2d", 0, 0.5, 0.75], ["Te", "4e", 0, 0, 0.3611]], "relaxed_in": "r²SCAN+rVV10", "starting_structure": "a calculated one from the Alexandria database"}, "values": {"band_gap_eV": 2.63, "gap_type": "indirect", "valence_top_at": "near k = (0.17, 0.17, 0)", "conduction_bottom_at": "Γ", "least_direct_gap_eV": 2.75, "least_direct_gap_at": "Γ", "band_gap_with_spin_orbit_eV": 2.49, "least_direct_gap_with_spin_orbit_eV": 2.54}, "ground_state": {"method": "r²SCAN+rVV10", "program": "dft", "energy_above_hull_meV_per_atom": 44, "band_gap_eV": 2.4, "band_gap_with_spin_orbit_eV": 2.28, "magnetic_order": "none"}, "run_times": {"this_property": ["HSE06 single point with band energies, 2 runs (5 atoms): 7 s (32 k-points, bands at 2 k-points) and 20 s (75 k-points, bands at 4 k-points) on 16 vCPUs (Intel Xeon).", "HSE06+SOC single point with band energies (5 atoms, 32 k-points, bands at 2 k-points): 50 s on 16 vCPUs (Intel Xeon).", "Together these used 21 vCPU-minutes."]}}